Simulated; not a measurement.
{"title": "Electromigration: the electrons' wind on dissolved Cu as it jumps into a vacancy of Ag", "method": "Plane-wave PAW DFT, at 570 eV with a Fermi–Dirac smearing of 0.1 eV and no spin–orbit coupling, in a cell of 64 sites at the cold lattice. r²SCAN relaxed this named jump's ends, from shaken starts, and its path, by a nudged elastic band of five images, and searched its start and top for lower electronic states. Other routes through the crystal weren't searched here. On a spline through that band, and with no further relaxation, 11 images (half of them by symmetry) gave self-consistent Hamiltonians on 5×5×5 k-points, which the program projected on s, p and d orbitals on 2×2×2. The highest energy is that of a parabola through the top three. The wind is from our own script, and not from that program. It sets each Hamiltonian into the infinite crystal, solves for the scattered waves at the Fermi level (broadened by 0.06 eV) to all orders, fills them as a current would with one relaxation time for all, and sums their work on the atom and its yielding neighbours. Between images it interpolates the Hamiltonians by a cubic, and takes more points of that wherever the force peaks. PBEsol, RPBE and LAK take the same path, scaled to each one's own volume of the crystal, and start from the same spin state. This is a jump in the bulk, whereas atoms in a thin line mostly move along its boundaries and faces. LAK's energies aren't given.", "our tests": "From cells of 64 sites to ones of 108 or 125, r²SCAN's K changed by 1 to 11% for the own atoms of Al, Cu and Mo, by 9 µΩ·cm (over half of a value near zero) for Rh's, and by 40% for Ni in NiAl. From about 100 sites to twice as many, it changed by 7% for that jump and by 4% for one of Al in CuAl2. Twice as many images changed it by 2% or less for Mn in Cu and Nb in Al3Nb, by 3 and 12 µΩ·cm (17% and nearly all, of values near zero) for Ir in IrAl and Rh in RhSi, and by 6 to 48% for Co in Cu, Rh, Ir, W and Co2Si, whose electronic state seems to switch on the way. A band of 11 images changed it by at most 5% in five crooked jumps, and twice the broadening raised Mo's by 11%. On unrelaxed jumps in PBEsol, a rough second route through the program's own linear response gave the force at the top within about 15% in Cu and Al and 35% in Mo. The single relaxation time is untested, and matters most where electrons and holes nearly cancel.", "lab check": "This method missed its lab check. Against 14 firmly measured effective charges times resistivities, nearly all in noble or simple metals, the main method had the wrong sign in 1 (sodium, whose cold cell distorted), and erred by a factor of 1.7 on average, with a wrong sign counted as tenfold. Against 14 less certain ones it had the wrong sign in 4, and the factor was 3.3. In transition metals its sign was wrong in 3 of 4. Most measurements include the direct force, and laboratories differ severalfold. We found none for Ru, Mo, Rh, Ir, W or a compound.", "host": {"formula": "Ag", "structure": "fcc", "space group": "Fm-3m (225)", "a, b and c in r²SCAN, Å": [4.105, 4.105, 4.105]}, "jump": {"sites": "from the Ag site to another", "length, Å": 2.9, "in units of a, b and c": [0.0, 0.5, 0.5]}, "result": {"about": "K is the current's work over the whole jump, divided by the jump's length, the charge e and the current density. It's negative where the atom is pushed along the electrons' flow, towards the anode, and K over the metal's resistivity is the wind's part of this jump's effective charge Z*. The field's direct force isn't in it. An element's measured Z* combines all the jumps that carry it through the crystal, and a solute's also has the flow of vacancies around it.", "the wind's coefficient K, in µΩ·cm, for a current along the jump": {"r²SCAN": -94, "PBEsol": -81, "RPBE": -103, "LAK": -117}, "K with the Fermi level 0.05 eV lower and higher, in r²SCAN": [-94, -94], "direction": "As calculated, with the current along the jump, the wind pushes it along the electrons' flow in each method, and their range is 36% of their mean.", "the size of its mean force at 10 MA/cm², in r²SCAN, eV/µm": 0.094, "the highest energy over the start, with no current, eV": {"r²SCAN": 0.56, "PBEsol": 0.66, "RPBE": 0.5}, "rates": {"about": "The common logarithm of (kT/h) exp(−E/kT), per second, for this jump once the vacancy is there, with the highest energy as E. The prefactor is assumed, so it may be a power of ten or two off. In our tests, larger cells changed such barriers by up to 7%, or by up to about 2.5 powers of ten at 105 °C.", "105 °C": {"r²SCAN": 5.4, "PBEsol": 4.1, "RPBE": 6.2}, "400 °C": {"r²SCAN": 9.0, "PBEsol": 8.2, "RPBE": 9.4}}}, "along the path, in r²SCAN": {"the atom's progress along the jump at each image, Å": [-0.06, 0.21, 0.5, 0.81, 1.13, 1.45, 1.77, 2.09, 2.41, 2.69, 2.96], "energy at each image, eV": [0.0, 0.06, 0.21, 0.38, 0.51, 0.56, 0.51, 0.38, 0.21, 0.06, 0.0], "K in each stretch between images, µΩ·cm": [-43, -64, -91, -115, -127, -128, -115, -91, -64, -44], "its nearest atoms in r²SCAN, Å": {"at the start": ["1 Ag at 2.82", "6 Ag at 2.83", "2 Ag at 2.84", "2 Ag at 2.86"], "at the top": ["4 Ag at 2.58"]}, "the whole defect's resistivity, µΩ·cm per at.%": {"by our script, with Ziman's formula, along the jump": {"at the start": 1.83, "at the middle image": 3.11}, "at the start, as a mean over directions": {"by that formula": 1.77, "by the program's own solver, in r²SCAN": 1.68}}}, "series": ["The electrons' wind on dissolved Cu in conductors for wiring", "The electrons' wind on atoms that jump 2.90 Å into a vacancy of Ag"], "structures, in r²SCAN": {"crystal": {"primitive vectors, Å": [[0.0, 2.0523, 2.0523], [2.0523, 0.0, 2.0523], [2.0523, 2.0523, 0.0]], "atoms, Å": ["Ag 0 0 0"], "supercell, in primitive vectors": [[4, 0, 0], [0, 4, 0], [0, 0, 4]]}, "the jump's two sites, Å": [[0.0, 0.0, 0.0], [0.0, 2.0523, 2.0523]], "the atom and its nearest at the start, from its first site": ["Cu 0.002 -0.04 -0.04", "Ag 0 -2.035 -2.035", "Ag 2.022 0.002 -2.023", "Ag 2.021 -2.023 0.002", "Ag 1.951 2.014 0.04", "Ag 1.951 0.037 2.016", "Ag -2.021 0 -2.024", "Ag -2.022 -2.025 0", "Ag -1.952 0.037 2.015", "Ag -1.95 2.016 0.037", "Ag -0.001 -2.024 2.022", "Ag 0.001 2.022 -2.023", "Ag 0.001 0 -4.112", "Ag -0.002 -4.113 -0.001", "Ag 4.086 0.009 0.009", "Ag -4.087 0.007 0.006", "Ag -0.001 0.023 4.098", "Ag 0.002 4.099 0.024"], "the atom and its nearest at the top, from its first site": ["Cu 0 1.026 1.026", "Ag 2.138 2.043 0.009", "Ag -2.138 0.01 2.043", "Ag 2.135 0.005 2.045", "Ag -2.135 2.048 0.007", "Ag 0.003 1.968 -1.921", "Ag -0.003 0.084 3.974", "Ag -0.002 -1.922 1.968", "Ag 0.001 3.975 0.083", "Ag -2.047 -0.003 -2.016", "Ag 2.047 2.056 4.068", "Ag -2.05 2.056 4.067", "Ag -2.05 -2.016 -0.005", "Ag 2.05 -0.004 -2.015", "Ag 2.049 4.068 2.057", "Ag -2.048 4.07 2.057", "Ag 2.048 -2.018 -0.005", "Ag 0 4.068 4.068", "Ag 0.001 -2.016 -2.016"]}, "run_times": ["r²SCAN relaxation of the perfect crystal (1 atoms): 7 s on 8 vCPUs (AMD EPYC).", "r²SCAN relaxations and nudged elastic band in the DFT code (63 atoms): 1,632 s on 16 vCPUs (AMD EPYC).", "r²SCAN single points along a jump, with their models in local orbitals, in the DFT code (63 atoms): 2,003 s on 16 vCPUs (Intel Xeon).", "PBEsol stresses of the perfect crystal, for its volume, in the DFT code (1 atoms): 8 s on 8 vCPUs (AMD EPYC).", "PBEsol single points along a jump, with their models in local orbitals, in the DFT code (63 atoms): 2,009 s on 16 vCPUs (Intel Xeon).", "RPBE stresses of the perfect crystal, for its volume, in the DFT code (1 atoms): 8 s on 8 vCPUs (AMD EPYC).", "RPBE single points along a jump, with their models in local orbitals, in the DFT code (63 atoms): 1,065 s on 16 vCPUs (Intel Xeon).", "LAK stresses of the perfect crystal, for its volume, in the DFT code (1 atoms): 7 s on 8 vCPUs (AMD EPYC).", "LAK single points along a jump, with their models in local orbitals, in the DFT code (63 atoms): 2,226 s on 16 vCPUs (Intel Xeon).", "r²SCAN residual resistivity in the DFT code (63 atoms): 132 s on 16 vCPUs (AMD EPYC)."]}